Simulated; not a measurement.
{"formula": "Ag2TeSe2S", "space_group": "Cc", "property": "large polarons", "method": {"name": "r²SCAN+rVV10, by Fröhlich's model and Feynman's solution of it, from the band masses, the Born charges and the vibrations at Γ, with the response to a field in r²SCAN", "program": "dft", "known_error": "In our tests on six simple semiconductors and halides, the electrons' coupling lay within 20% of the value that follows from measurements in five (listed by Devreese, arXiv:cond-mat/0004497) and was half of it in CuCl (whose measured phonon we took from memory), and holes, edges of d or f bands and compounds of Pb, Bi or Po weren't tested."}, "notes": ["Spin–orbit coupling is left out. Where an edge is made of the levels of Te or Se, other than s levels, it can change that carrier's mass severalfold, and the other values change with the mass.", "Masses are in electron masses, at the polar phonons' energy from each band edge, and α is the Fröhlich coupling. The model leaves out short-range forces, which can trap a carrier whatever its α.", "Here k is in the reciprocal vectors of the cell that is given.", "The remaining notes are on the crystal's structure and ground state.", "r²SCAN+rVV10 puts Cu's and Ag's filled d levels too high, so such a compound's gap is typically 0.6 to 1.1 eV too narrow, and can close."], "caution": "Some of these results are doubtful; see the notes after them.", "structure": {"cell": {"a": 6.983, "b": 11.809, "c": 7.485, "beta": 113.1}, "sites": [["Ag", "4a", 0, 0.0753, 0], ["Ag", "4a", 0.0238, 0.2635, 0.5099], ["Te", "4a", 0.4996, 0.0958, 0.4971], ["Se", "4a", 0.2488, 0.3889, 0.8168], ["Se", "4a", 0.2507, 0.0569, 0.7851], ["S", "4a", 0.2896, 0.2554, 0.3453]], "relaxed_in": "r²SCAN+rVV10", "starting_structure": "a calculated one from the Open Quantum Materials Database"}, "values": {"electron_frohlich_coupling": 0.583, "electron_polaron_binding_meV": 10, "electron_polaron_mass_m_e": 0.46, "hole_frohlich_coupling": 0.527, "hole_polaron_binding_meV": 9.0, "hole_polaron_mass_m_e": 0.46, "mean_longitudinal_polar_phonon_meV": 17}, "ground_state": {"method": "r²SCAN+rVV10", "program": "dft", "energy_above_hull_meV_per_atom": 3, "magnetic_order": "none"}, "notes_on_the_results": {"notes": ["ε∞ is 13.38 and ε₀ is 21.1, and 1/ε∞ − 1/ε₀, as a mean over directions, is 0.0268. The longitudinal polar modes that screen most lie between 8 and 40 meV. One mean stands for them only roughly.", "Electrons, at Γ: the conductivity mass is 0.41, and α uses ⟨√m⟩² = 0.52. Summed over the polar modes, α is 0.58, and with a mean phonon of 17 meV the length √(ħ/2mω) is 20.6 Å. The polaron is bound by 10.1 meV, and its mass is 0.46. With the band's anisotropy, the coupling adds to the polaron's mass, to first order, as α = 0.70 would in a round band. By direction and band, the masses run from about 0.26 to 2.1 or more, so one mass stands for them only roughly. Another valley at a point near k = (0.73, 0, −0.41), 0.13 eV further from the gap, is left out.", "Holes, at Γ: the conductivity mass is 0.42, and α uses ⟨√m⟩² = 0.44. Summed over the polar modes, α is 0.53, and with a mean phonon of 17 meV the length √(ħ/2mω) is 22.5 Å. The polaron is bound by 9.0 meV, and its mass is 0.46. With the band's anisotropy, the coupling adds to the polaron's mass, to first order, as α = 0.58 would in a round band. By direction and band, the masses run from about 0.23 to 0.82 or more, so one mass stands for them only roughly. Another valley at a point near k = (0.17, 0, −0.28), 0.05 eV further from the gap, is left out.", "Each band within 0.12 eV of an edge is calculated out to 0.4 Å⁻¹ from it, and interpolated smoothly between the calculated directions. The conductivity mass is from the carriers' mean squared speed in those bands, by Boltzmann's weights. Their kT is set to two fifths of the phonons' energy, so that a parabolic band's current would be carried at that energy.", "For the coupling and the range of masses, a band is taken as a parabola in each direction, which understates α and the polaron's mass where it flattens further out. Where it doesn't reach the phonons' energy, the parabola is fitted where it comes nearest to that, and is rough. In the coupling, a split-off band counts by its Boltzmann factor at 300 K, or is left out if it's over 0.04 eV away and flat in some direction. A polaron's mass is the conductivity mass times the factor that Feynman's whole solution gives for the ellipsoid that best fits its band.", "With so narrow a calculated gap, ε∞ and a light band's mass can be far off, and the polarons' values with them.", "The remaining notes are on the crystal's structure and ground state.", "The crystal's relaxation moved far from the starting structure."]}, "run_times": {"this_property": ["r²SCAN+rVV10 finite-difference Γ-point phonons with their ground state (12 atoms, 135 k-points): 5.6 min on 16 vCPUs (AMD EPYC).", "r²SCAN DFPT permittivity and Born charges with their ground state (12 atoms, 135 k-points, further k-points of its own for the field's response): 2.6 min on 16 vCPUs (AMD EPYC).", "r²SCAN+rVV10 single point with band energies, 7 runs (12 atoms, 84 k-points): from 9 s (bands at 20 k-points) to 18 s (bands at 105 k-points) on 16 vCPUs, summing to 89 s.", "r²SCAN+rVV10 single point with band energies (12 atoms, 84 k-points, bands at 10 k-points): 83 s on 4 vCPUs (Intel Xeon).", "Together these used 2.7 vCPU-hours."]}}